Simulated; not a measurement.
{"formula": "ZnVO3", "space_group": "P-1", "property": "surface energy and band edges", "of": {"face": "(0 1 0)", "termination": "O, with VO at 0.54 Å beneath it as cut"}, "method": {"name": "r²SCAN on a slab, with HSE06 for the band edges that are marked so", "program": "dft", "known_error": "Magnets with a gap are untested, and on ten faces of other crystals ionisation energies were on average 0.8 eV too low in r²SCAN and 0.4 eV off in HSE06, and up to 1.7 and 1.1 too low."}, "notes": ["The slab was started in the crystal's magnetic order, and no other was tried at the face.", "The moments are sizes, for each element's outermost atoms, however deep those lie. Each is within a sphere whose radius is about 0.4 of its atom's shortest bond, so a change in that bond at the face changes the value by that alone.", "The cut breaks 17.1 V–O (1.98 to 2.16 Å) and 5.7 Zn–O (2.31 Å) bonds per nm², besides 5.7 Zn–O (2.70 Å) contacts, for the two new faces together.", "The slab's atoms weren't shaken in DFT, so any distortion that orders the orbitals at the face may have been missed. In our tests with a U on six faces whose ions have a choice of orbitals, shaking lowered two surface energies, by 12 and 23%.", "The slab is bare and stoichiometric. A learned potential (PET-OMat) chose its cut and starting positions, from which r²SCAN relaxed it, with its middle held. A reconstruction may have been missed.", "The remaining notes are on the crystal's structure and ground state.", "r²SCAN can choose the wrong magnetic order, or give one to a crystal that really has none."], "caution": "Some of these results are doubtful; see the notes after them.", "structure": {"cell": {"a": 5.143, "b": 6.088, "c": 6.829, "alpha": 82.7, "beta": 86.11, "gamma": 87.03}, "sites": [["Zn", "2i", 0.2058, 0.1493, 0.2609], ["Zn", "2i", 0.2873, 0.6435, 0.9292], ["V", "2i", 0.2371, 0.2127, 0.7679], ["V", "2i", 0.2552, 0.6157, 0.4151], ["O", "2i", 0.0717, 0.6197, 0.1754], ["O", "2i", 0.1051, 0.2991, 0.4917], ["O", "2i", 0.1433, 0.9433, 0.8013], ["O", "2i", 0.3651, 0.2677, 0.0102], ["O", "2i", 0.3967, 0.8696, 0.3484], ["O", "2i", 0.4088, 0.5276, 0.6716]], "relaxed_in": "r²SCAN", "starting_structure": "a calculated one from the Alexandria database", "slab": {"atoms": 120, "thickness_A": 18.1, "surface_cell": {"a": 8.27, "b": 8.82, "gamma": 106.1}}}, "values": {"surface_energy_J_per_m2": 0.89, "ionisation_energy_eV": 5.12, "electron_affinity_eV": 4.63, "ionisation_energy_hse06_eV": 6.55, "electron_affinity_hse06_eV": 4.03, "gap_at_face_eV": 0.49, "tensile_surface_stress_averaged_over_directions_N_per_m": 2.1, "outer_atoms_move_out_from_slab_middle_A": {"O": 0.01}, "moment_within_spheres_of_topmost_atoms_μB": {"V": 0.69}, "their_moment_within_spheres_in_the_crystal_μB": {"V": 0.79}}, "ground_state": {"method": "r²SCAN", "program": "dft", "energy_above_hull_meV_per_atom": 21, "magnetic_order": "ferromagnetic"}, "notes_on_the_results": {"notes": ["In r²SCAN+U (U = 1 eV on V) the crystal has a gap of 0.42 eV. Here it's relaxed and cut without the U, which our slabs keep only for closed shells, or for magnets with a clear gap. The slab's d or f electrons may still have settled in other orbitals than the crystal's, which isn't checked directly.", "The remaining notes are on the crystal's structure and ground state.", "The crystal's relaxation began in space group C2/c with 20 atoms in the primitive cell, and didn't keep that symmetry.", "Another structure of this formula, one built by analogy with a form of MgVO₃, in space group Cmcm, lies 15 meV per atom below the crystal.", "Without a U, the gap in r²SCAN of a compound with moments on an open d shell can be several times too narrow."]}, "run_times": {"this_property": ["The learned potential PET-OMat, first guess at the structure, which DFT may not use (40 atoms): 13 s on 4 vCPUs (AMD EPYC).", "The learned potential PET-OMat, screening and relaxations of candidate slabs, 5 runs: from 10 s (at most 96 atoms) to 11 min (at most 200 atoms, 10 faces) on 16 vCPUs (AMD EPYC), summing to 22 min.", "r²SCAN relaxation in a fixed cell, 5 runs (spin-polarised, cell with vacuum): from 2.1 min (80 atoms, 9 k-points, 8 steps) to 26 min (240 atoms, 6 k-points, 15 steps) on 16 vCPUs (AMD EPYC), summing to 44 min.", "r²SCAN relaxation in a fixed cell (240 atoms, 12 k-points, spin-polarised, cell with vacuum, 8 steps): 14 min on 32 vCPUs (AMD EPYC).", "r²SCAN single point, 9 runs (spin-polarised): from 26 s (80 atoms, 4 k-points, cell with vacuum) to 3.4 min (40 atoms, 576 k-points) on 16 vCPUs, summing to 13 min.", "r²SCAN single point (240 atoms, 24 k-points, spin-polarised, cell with vacuum): 8.6 min on 32 vCPUs (Intel Xeon).", "r²SCAN single point with band energies (240 atoms, 24 k-points, bands at 14 k-points, spin-polarised, cell with vacuum): 19 min on 32 vCPUs (Intel Xeon).", "r²SCAN single point with band energies, 3 runs (spin-polarised): from 8 s (20 atoms, 36 k-points, bands at 1 k-point) to 4.3 min (120 atoms, 16 k-points, bands at 20 k-points, cell with vacuum) on 16 vCPUs (AMD EPYC), summing to 4.7 min.", "HSE06 single point with band energies (20 atoms, 36 k-points, bands at 5 k-points, spin-polarised): 62 s on 16 vCPUs (AMD EPYC).", "HSE06 single point (80 atoms, 4 k-points, spin-polarised, cell with vacuum): 4.8 min on 16 vCPUs (AMD EPYC).", "Together these used 46 vCPU-hours.", "These runs were for 3 cuts of its faces together."]}}